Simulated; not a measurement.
{"formula": "RbTlTcCl6", "space_group": "P-31c", "property": "relaxed structure and formation energy", "method": {"name": "r²SCAN+rVV10", "program": "our DFT code"}, "notes": ["The values with spin–orbit coupling rest on a further run, with no atom moved and the spins started along c. All the others leave it out. In our tests on six compounds, our DFT code and VASP differed by 0.01 eV per atom on average in the coupling's effect on the formation energy.", "The hull is built from a list of measured and predicted phases of these elements, in the same method. Most of those were relaxed by a learned potential and then loosely by DFT, which in a few left the potential's cell as it was.", "In our tests the cohesive energies of 22 transition metals missed by 0.4 eV per atom on average, and a compound carries its elements' errors in proportion.", "Without spin–orbit coupling, which lowers free atoms of Tl, Pb, Bi and Po, the cohesive energy is too high.", "The density takes Tc's mass number as 98.", "The formation energy is relative to bcc Rb, hcp Tl, hcp Tc and Cl₂ molecules.", "Our list of phases has no other structure of this formula, so none was compared.", "Technetium has no stable isotope, so this crystal is radioactive.", "Without a U, the gap in r²SCAN+rVV10 of a compound with moments on an open d shell can be several times too narrow.", "r²SCAN+rVV10 can choose the wrong magnetic order, or give one to a crystal that really has none."], "structure": {"cell": {"a": 7.716, "c": 10.48}, "sites": [["Rb", "2c", "1/3", "2/3", 0.25], ["Tl", "2b", 0, 0, 0], ["Tc", "2d", "2/3", "1/3", 0.25], ["Cl", "12i", 0.0869, 0.4125, 0.6201]], "relaxed_in": "r²SCAN+rVV10", "before_relaxation": {"source": "a calculated one from the Alexandria database", "space_group": "P-31c", "cell": {"a": 7.755, "c": 11.476}, "sites": [["Rb", "2c", "1/3", "2/3", 0.25], ["Tl", "2b", 0, 0, 0], ["Tc", "2d", "2/3", "1/3", 0.25], ["Cl", "12i", 0.0859, 0.414, 0.6294]]}}, "values": {"formation_energy_eV_per_atom": -1.389, "energy_above_hull_meV_per_atom": 105, "cohesive_energy_eV_per_atom": 3.36, "band_gap_eV": 1.96, "gap_is_direct": false, "least_direct_gap_eV": 2.06, "density_g_per_cm3": 3.69, "volume_Å3_per_atom": 30.02, "magnetic_order": "antiferromagnetic", "kind_of_order_is_decided_in_this_method": true, "net_moment_μB_per_formula_unit": 0.0, "formation_energy_with_spin_orbit_eV_per_atom": -1.368, "band_gap_with_spin_orbit_eV": 1.93, "dimensions_of_bonding": 3, "is_polar": false, "nearest_neighbours_Å": {"Tc–Cl": 2.36, "Tl–Cl": 3.17, "Rb–Cl": 3.28}, "neighbours": {"Rb": "6 Cl at 3.28 Å", "Tl": "6 Cl at 3.17 Å", "Tc": "6 Cl at 2.36 Å [TcCl₆ octahedron]", "Cl": "1 Tc at 2.36 Å, 1 Tl at 3.17 Å and 1 Rb at 3.28 Å"}, "lowest_mixture_of_other_formulas": [{"formula": "Rb2TcCl6", "space_group": "Fm-3m", "share_of_atoms": 0.5, "formation_energy_eV_per_atom": -1.752, "structure_is_from": "the Materials Project"}, {"formula": "Tl2TcCl6", "space_group": "Fm-3m", "share_of_atoms": 0.5, "formation_energy_eV_per_atom": -1.236, "structure_is_from": "Alexandria"}], "energy_above_that_mixture_meV_per_atom": 105}, "notes_on_the_results": {"notes": ["DFT reaches this structure both by itself and after a learned potential has taken the relaxation's first steps. No distortion of lower symmetry was looked for, except any that an order of spins or orbitals brings, so the crystal may be unstable against one.", "Through its 6 Cl, Tl shares corners with 6 Tc. Through its 6 Cl, Tc shares corners with 6 Tl. That count leaves out Rb.", "The band gap is indirect, from a point near k = (0.33, 0.33, 0.17) to Γ. The least direct gap lies at a point near k = (0.37, 0.26, 0.17). Here k is in the reciprocal axes of the conventional cell."], "on_the_method": {"known_error": "On compounds with a large volume per atom in our tests, it missed measured formation enthalpies by 0.06 eV per atom and volumes by 1.7% on average. Its competing phases and elements may have used any of our builds. Put on one zero, their energies agreed within 0.13 meV per atom in nine of ten, but about one magnetic run in fifty ended in another state."}}, "run_times": {"relaxation_and_ground_state": ["The learned potential PET-MAD, first guess at the structure, which DFT may not use (18 atoms): 11 s on 4 vCPUs (Intel Xeon).", "Our DFT code, r²SCAN+rVV10 single point, 6 runs (18 atoms): from 15 s to 27 s (both of those: 18 k-points, spin-polarised, light settings) on 4 vCPUs (Intel Xeon), summing to 2.0 min.", "Our DFT code, r²SCAN+rVV10 single point, 6 runs (spin-polarised, light settings): from 8 s (36 atoms, 16 k-points) to 29 s (36 atoms, 24 k-points) on 16 vCPUs, summing to 97 s.", "Our DFT code, r²SCAN+rVV10 relaxation, 5 runs (18 atoms, spin-polarised): from 4 s (18 k-points, 2 steps) to 32 s (81 k-points, 2 steps) on 16 vCPUs, summing to 1.7 min.", "Our DFT code, r²SCAN+rVV10 single point with band energies, 3 runs (18 atoms, spin-polarised): from 12 s (81 k-points, bands at 14 k-points) to 47 s (81 k-points, bands at 34 k-points) on 16 vCPUs, summing to 79 s.", "Our DFT code, r²SCAN+rVV10+SOC single point with band energies (18 atoms, 18 k-points, bands at 10 k-points): 30 s on 16 vCPUs (Intel Xeon).", "Together these used 91 vCPU-minutes."]}}